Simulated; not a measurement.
{"step": "RuH(PF3)3* → RuH(PF3)2* + PF3*", "face": "RuAl(100)", "about": "Part of a network of reactions for the thermal atomic layer deposition of RuAl on itself. The slab was cut from the crystal at rev-vdW-DF2's lattice (a = 2.993 Å), and is 8.8 Å thick, with its lowest 57% of atoms held and Al outermost. In rev-vdW-DF2 it had the lowest surface energy of 8 endings of 5 low-index faces that aren't polar, each in its smallest cell, at chemical potentials midway between those of the film's equilibria with its two neighbouring solids. In rev-vdW-DF2's tests of this slab with Cl, CO and an adatom, a finer k-mesh than the energies' moved an energy of adsorption by up to 0.02 eV (0.9%), a wider cell (where the site was the same) by 0.02 eV (0.9%), and more held layers by 0.02 eV (1.2%), where the percentages are of those energies' mean size.", "method": "Plane-wave PAW DFT in our DFT code. rev-vdW-DF2 made the structures and vibrations, from starts that learned potentials proposed, and r²SCAN+rVV10, optB88-vdW and RPBE are single points on those structures. optB88-vdW is close kin to rev-vdW-DF2, so their agreement shows little, and RPBE has no dispersion, so it binds large fragments too weakly. A star marks what is adsorbed. Each fragment is alone in its cell on a clean face, where a film that grows is crowded and rough. Energies are electronic, with no zero-point energy unless they say so. The slab is Al72Ru54, with its lowest 72 atoms held, in a cell of 1.61 nm² by 27.5 Å, with a dipole correction. Its k-mesh is 2×2 shifted for structures and 3×3 for energies, which are extrapolated from a Gaussian smearing of 0.2 eV. Each energy had a search for lower electronic states. rev-vdW-DF2's also tested for a magnet, and the other methods have spin only where it found one. Wavenumbers are with the slab held still, so by the reduced mass the stretch of a bond to one of its atoms is too low, by up to about half where that atom is much the lighter. Reactants and products are each at their lowest found, and apart, from runs that aren't among those timed here. Atoms count as bonded within 1.22 times the sum of their covalent radii plus 0.1 Å, and hollows of different stacking aren't told apart.", "search": "The learned potential PET-MAD began 18 scans and 40 guesses with the bonds half made, and refined the lowest, which it also tried at 24 other places. Another learned potential climbed from 32 copies of the lowest tops. DFT tried 2 of the lowest paths, and a lower one may exist. Moves between sites and conformers are taken to be faster than the step. One calculator jumped between all these structures, which is the likely cause of any warning on its trajectory's energy.", "known_errors": ["Against 15 barriers of small molecules on Ru, Rh, Ir and NiAl, derived from measurements (three are those of functionals that match molecular beams, one of them RPBE), the mean absolute error was 0.41 eV (46% of the mean size) in rev-vdW-DF2, 0.50 (55%) in r²SCAN+rVV10, 0.35 (39%) in optB88-vdW and 0.16 (18%) in RPBE. On average rev-vdW-DF2 put the 7 from the gas 0.56 eV (77%) too low, the 5 splittings on the surface 0.29 eV (31%) too low and the 3 recombinations 0.28 eV (22%) too high. In rev-vdW-DF2, 29 differences between them of over 0.2 eV (0.87 on average) were 58% off, and 86% had the right sign. So rev-vdW-DF2 missed our pass mark (0.2 eV and 25%, with differences under 50% off and 85% right in sign). RPBE met it. Trends between faces are barely tested. No measured case had a halogen, a precursor or a large ligand, or was on Mo or a silicide.", "In all 26 whole reactions that were checked against tabulated enthalpies (of metal halides, carbonyls and RuO₄), all four methods put the way from the gaseous precursor to the film too far uphill, by a mean 1.6 to 1.9 eV a molecule (47% to 57% of the mean size). Their spread doesn't show this error, and how it's shared among the steps is unknown.", "A random 162 steps were searched again on PET-MAD alone, about three times as hard and from another seed. In rev-vdW-DF2 its top was over 0.1 eV lower (about 14% of a typical barrier) in 24, and that much higher in 11. Only 10 of the lower ones were converged saddles that lead to the products, and those were at most 0.5 eV lower.", "As a test of the program alone, VASP made r²SCAN+rVV10 single points on the same structures for 1099 steps of smaller fragments without spin. Its barriers differed from our DFT code's by a mean 0.004 eV (0.6% of their mean size), and by at most 0.03."], "outcome": "On the lowest proposed path DFT couldn't converge this step's saddle, so the barrier is only an estimate, which may be too high or too low. The top is no stationary point: DFT relaxed it with its reacting coordinates held where PET-MAD's path was highest, and with springs on any other bond within the adsorbate that was about to part. Its distances from the slab were held too, as a first relaxation slid away from that point or was otherwise unsound. ", "in_rev-vdW-DF2": {"apart": {"RuH(PF3)3*": "Ru to 4 Al; P to 1 Al; H to 1 Al", "RuH(PF3)2*": "Ru to 4 Al and 1 Ru; P to 1 Al (×2); H to 1 Al", "PF3*": "P to 4 Al; F to 1 Al (×2)"}, "at_the_top": {"bonds_to_the_slab_Å": {"Ru1–Al(s)": [2.59, 2.66, 2.69, 2.81], "Ru1–Ru(s)": [3.1], "P3–Al(s)": [2.51], "H14–Al(s)": [1.84]}, "own_bonds_Å": {"F2–P3": 1.64, "P3–F4": 1.59, "P3–F5": 1.59, "Ru1–P7": 2.2, "F6–P7": 1.61, "P7–F8": 1.61, "P7–F9": 1.58, "Ru1–P11": 2.19, "F10–P11": 1.58, "P11–F12": 1.6, "P11–F13": 1.61, "Ru1–H14": 1.68}, "bader_charge_e": -2.22, "bader_charges_e": {"Ru1": -0.88, "F2": -0.82, "P3": 1.96, "F4": -0.79, "F5": -0.81, "F6": -0.82, "P7": 2.2, "F8": -0.81, "F9": -0.79, "F10": -0.79, "P11": 2.2, "F12": -0.82, "F13": -0.82}, "work_function_eV": {"clean": 3.39, "with_it": 4.6}, "d_band_centre_of_the_bonded_atoms_when_clean_eV": -1.23, "largest_move_of_a_slab_atom_Å": 0.13, "wavenumbers_cm-1": "75i 18i 14 38 40 51 60 63 69 86 91 96 114 124 168 185 192 220 240 273 284 298 331 346 352 364 365 453 486 493 547 633 730 738 741 752 771 783 790 840 995 1621"}}, "notes": ["Whatever has over nine atoms other than H is in a wider cell than the rest. Each energy is taken against its own cell's clean slab."], "run_times": ["a search for a fragment's poses with the learned potential PET-MAD (140 atoms): 1,074 s on 16 vCPUs (AMD EPYC).", "a search for a step's saddles with the learned potential PET-MAD (140 atoms): 2,375 s on 16 vCPUs (AMD EPYC).", "rev-vdW-DF2 search for a saddle and its ends in our DFT code, with the learned potential PET-MAD choosing the steps, 2 runs (140 atoms): 6,639 to 8,023 s each on 16 vCPUs (AMD EPYC).", "rev-vdW-DF2 relaxation of a slab in our DFT code (126 atoms): 84 s on 16 vCPUs (AMD EPYC).", "rev-vdW-DF2 single point on a slab in our DFT code, with a search for lower electronic states, 3 runs (126 to 140 atoms): 52 to 442 s each on 16 vCPUs (AMD EPYC).", "r²SCAN+rVV10 single point on a slab in our DFT code, with a search for lower electronic states, 2 runs (126 to 140 atoms): 237 to 325 s each on 16 vCPUs (AMD EPYC).", "optB88-vdW single point on a slab in our DFT code, with a search for lower electronic states, 2 runs (126 to 140 atoms): 82 to 91 s each on 16 vCPUs (AMD EPYC).", "RPBE single point on a slab in our DFT code, with a search for lower electronic states, 2 runs (126 to 140 atoms): 63 to 232 s each on 16 vCPUs (AMD EPYC, Intel Xeon).", "searches for saddles and their ends with a learned potential, and not DFT (140 atoms): 50 s on one shared H100.", "rev-vdW-DF2 relaxation of a held top in our DFT code, with the learned potential PET-MAD choosing the steps, 2 runs (140 atoms): 129 to 160 s each on 16 vCPUs (AMD EPYC, Intel Xeon).", "rev-vdW-DF2 force constants of an adsorbate by finite differences in our DFT code, 3 runs (140 atoms): 589 to 1,076 s each on 16 vCPUs (AMD EPYC, Intel Xeon)."]}